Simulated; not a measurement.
{"step": "HfI4* + Si* → HfI3* + SiI*", "face": "HfSi(210)", "about": "Part of a network of reactions for the thermal atomic layer deposition of HfSi on itself. The slab was cut from the crystal at rev-vdW-DF2's lattice (a = 6.878, b = 3.778, c = 5.234 Å), and is 6.0 Å thick, with its lowest 42% of atoms held and Si outermost. In rev-vdW-DF2 it had the lowest surface energy of 39 endings of 9 low-index faces that aren't polar, each in its smallest cell, at chemical potentials midway between those of the film's equilibria with its two neighbouring solids. In rev-vdW-DF2's tests of this slab with Cl, CO and an adatom, a finer k-mesh than the energies' moved an energy of adsorption by up to 0.004 eV (0.2%), a wider cell (where the site was the same) by 0.009 eV (0.5%), and more held layers by 0.07 eV (4.1%), where the percentages are of those energies' mean size.", "method": "Plane-wave PAW DFT in our DFT code. rev-vdW-DF2 made the structures and vibrations, from starts that learned potentials proposed, and r²SCAN+rVV10, optB88-vdW and RPBE are single points on those structures. optB88-vdW is close kin to rev-vdW-DF2, so their agreement shows little, and RPBE has no dispersion, so it binds large fragments too weakly. A star marks what is adsorbed. Each fragment is alone in its cell on a clean face, where a film that grows is crowded and rough. Energies are electronic, with no zero-point energy unless they say so. The slab is Hf24Si24, with its lowest 20 atoms held, in a cell of 1.07 nm² by 22.5 Å, with a dipole correction. Its k-mesh is 2×2 shifted for structures and 3×3 for energies, which are extrapolated from a Gaussian smearing of 0.2 eV. Each energy had a search for lower electronic states. rev-vdW-DF2's also tested for a magnet, and the other methods have spin only where it found one. Wavenumbers are with the slab held still, so by the reduced mass the stretch of a bond to one of its atoms is too low, by up to about half where that atom is much the lighter. Reactants and products are each at their lowest found, and apart, from runs that aren't among those timed here. For a metal complex that any cycle doses, a whole silane, H2, O2, O3 and N2O, that is only among the forms in which it lands from the gas. Atoms count as bonded within 1.22 times the sum of their covalent radii plus 0.1 Å, and hollows of different stacking aren't told apart.", "search": "The learned potential PET-MAD began 36 scans and 80 guesses with the bonds half made, and refined the lowest, which it also tried at 24 other places. Another learned potential climbed from 32 copies of the lowest tops. DFT tried 4 of the lowest paths, and a lower one may exist. Moves between sites and conformers are taken to be faster than the step. One calculator jumped between all these structures, which is the likely cause of any warning on its trajectory's energy.", "known_errors": ["Against 15 barriers of small molecules on Ru, Rh, Ir and NiAl, derived from measurements (three are those of functionals that match molecular beams, one of them RPBE), the mean absolute error was 0.41 eV (46% of the mean size) in rev-vdW-DF2, 0.50 (55%) in r²SCAN+rVV10, 0.35 (39%) in optB88-vdW and 0.16 (18%) in RPBE. On average rev-vdW-DF2 put the 7 from the gas 0.56 eV (77%) too low, the 5 splittings on the surface 0.29 eV (31%) too low and the 3 recombinations 0.28 eV (22%) too high. In rev-vdW-DF2, 29 differences between them of over 0.2 eV (0.87 on average) were 58% off, and 86% had the right sign. So rev-vdW-DF2 missed our pass mark (0.2 eV and 25%, with differences under 50% off and 85% right in sign). RPBE met it. Trends between faces are barely tested. No measured case had a halogen, a precursor or a large ligand, or was on Mo or a silicide.", "In all 26 whole reactions that were checked against tabulated enthalpies (of metal halides, carbonyls and RuO₄), all four methods put the way from the gaseous precursor to the film too far uphill, by a mean 1.6 to 1.9 eV a molecule (47% to 57% of the mean size). Their spread doesn't show this error, and how it's shared among the steps is unknown.", "A random 162 steps were searched again on PET-MAD alone, about three times as hard and from another seed. In rev-vdW-DF2 its top was over 0.1 eV lower (about 14% of a typical barrier) in 24, and that much higher in 11. Only 10 of the lower ones were converged saddles that lead to the products, and those were at most 0.5 eV lower.", "As a test of the program alone, VASP made r²SCAN+rVV10 single points on the same structures for 1099 steps of smaller fragments without spin. Its barriers differed from our DFT code's by a mean 0.004 eV (0.6% of their mean size), and by at most 0.03."], "outcome": "The top is a saddle that was converged on DFT's forces, with a negative curvature along its mode. DFT relaxations from its two sides gave the structures before and after it. Those could stop at 0.05 eV/Å, so either may be a shelf and no true minimum.", "top_above_the_reactants_eV": {"rev-vdW-DF2": 0.48, "r²SCAN+rVV10": 0.64, "optB88-vdW": 0.54, "RPBE": 0.69, "range": "0.21 eV, 36% of their mean size (0.16 eV without RPBE)"}, "reaction_energy_eV": {"rev-vdW-DF2": 0.39, "r²SCAN+rVV10": 0.49, "optB88-vdW": 0.38, "RPBE": 0.25, "range": "0.24 eV, 64% of their mean size (0.11 eV without RPBE)", "signs": "agree"}, "rates": {"about": "By transition-state theory, at kT/h over the highest in free energy of the top and the two sides, with no tunnelling, diffusion or count of equivalent paths. Where two fragments meet, a constant is per site, and is to be multiplied by both coverages. The adsorbate's atoms vibrate harmonically on a rigid slab, with imaginary modes and those under 50 cm⁻¹ raised to that, which understates the entropy of what is loosely bound.", "°C": [200, 300, 400], "forward": {"rev-vdW-DF2_zero_point_change_to_the_top_eV": 0.0, "rev-vdW-DF2_prefactor_over_the_top_at_300_°C_per_s": "1.5e+12", "log10_rate_constant_per_s": {"rev-vdW-DF2": [7.0, 7.9, 8.6], "r²SCAN+rVV10": [5.4, 6.5, 7.4], "optB88-vdW": [6.4, 7.5, 8.2], "RPBE": [4.8, 6.1, 7.0], "range": [2.2, 1.8, 1.6], "range_without_RPBE": [1.6, 1.4, 1.2]}}, "backward": {"rev-vdW-DF2_zero_point_change_to_the_top_eV": -0.01, "rev-vdW-DF2_prefactor_over_the_top_at_300_°C_per_s": "1.4e+12", "log10_rate_constant_per_s": {"rev-vdW-DF2": [11.2, 11.4, 11.5], "r²SCAN+rVV10": [10.6, 10.8, 11.0], "optB88-vdW": [10.4, 10.7, 10.9], "RPBE": [7.5, 8.3, 8.9], "range": [3.7, 3.1, 2.6], "range_without_RPBE": [0.8, 0.7, 0.6]}}}, "in_rev-vdW-DF2": {"apart": {"HfI4*": "Hf to 2 Hf and 2 Si; I to 1 Hf (×3); I to 2 Hf", "Si*": "Si to 3 Hf and 2 Si", "HfI3*": "Hf to 3 Hf and 2 Si; I to 1 Hf (×3)", "SiI*": "Si to 2 Hf and 1 Si; I to 1 Hf"}, "along_the_path": {"before": {"eV_against_the_top_on_the_structures_mesh": -0.32, "parting_Hf1–I5_Å": 2.88, "forming_I5–Si6_Å": 3.62, "bonded": "Hf to 4 Hf and 2 Si; I to 1 Hf (×3); I to 2 Hf; Si to 3 Hf and 2 Si"}, "top": {"eV_against_the_top_on_the_structures_mesh": 0.0, "parting_Hf1–I5_Å": 3.62, "forming_I5–Si6_Å": 3.22, "bonded": "Hf to 4 Hf and 2 Si; I to 1 Hf (×3); I to 2 Hf; Si to 3 Hf and 1 Si"}, "after": {"eV_against_the_top_on_the_structures_mesh": -0.21, "parting_Hf1–I5_Å": 4.85, "forming_I5–Si6_Å": 2.94, "bonded": "Hf to 3 Hf and 2 Si; I to 1 Hf (×3); I to 2 Hf; Si to 2 Hf and 1 Si"}}, "at_the_top": {"bonds_to_the_slab_Å": {"Hf1–Si(s)": [2.6, 2.8], "Hf1–Hf(s)": [3.33, 3.37, 3.59, 3.62], "I2–Hf(s)": [2.96], "I3–Hf(s)": [3.13], "I4–Hf(s)": [3.02], "I5–Hf(s)": [3.05, 3.4], "Si6–Si(s)": [2.37], "Si6–Hf(s)": [2.71, 2.77, 3.17]}, "own_bonds_Å": {"Hf1–I2": 2.85, "Hf1–I3": 2.91, "Hf1–I4": 2.82}, "bader_charge_e": -0.96, "bader_charges_e": {"Hf1": 1.49, "I2": -0.54, "I3": -0.53, "I4": -0.54, "I5": -0.5, "Si6": -0.35}, "work_function_eV": {"clean": 4.4, "with_it": 4.5}, "d_band_centre_of_the_bonded_atoms_when_clean_eV": 1.42, "largest_move_of_a_slab_atom_Å": 0.38, "wavenumbers_cm-1": "51i 32 37 41 54 61 64 67 76 85 85 110 124 150 154 164 189 283", "structure_Å": "Hf1 0.00 0.00 1.63; I2 -0.56 2.61 2.63; I3 -2.78 -0.53 2.31; I4 1.59 -2.10 2.64; I5 3.25 1.49 2.17; Si6 4.50 4.26 1.11; Si(s) 0.00 0.14 -0.96; Hf(s) -2.68 0.14 -0.75; Hf(s) 2.39 1.30 -0.75; Hf(s) 1.80 -1.96 -0.37; Hf(s) -0.59 2.67 -0.33; Si(s) -0.90 -1.98 -0.13; Hf(s) 5.62 1.63 -0.26; Si(s) 3.91 3.51 -1.06; Hf(s) 6.38 4.74 -0.88; Hf(s) 3.36 6.20 -0.40"}}, "run_times": ["a search for a fragment's poses with the learned potential PET-MAD (53 atoms): 503 s on 16 vCPUs (AMD EPYC).", "a search for a step's saddles with the learned potential PET-MAD (54 atoms): 766 s on 16 vCPUs (AMD EPYC).", "rev-vdW-DF2 search for a saddle and its ends in our DFT code, with the learned potential PET-MAD choosing the steps, 2 runs (54 atoms): 338 to 638 s each on 16 vCPUs (AMD EPYC, Intel Xeon).", "rev-vdW-DF2 relaxation of a slab in our DFT code (48 atoms): 69 s on 16 vCPUs (Intel Xeon).", "rev-vdW-DF2 single point on a slab in our DFT code, with a search for lower electronic states, 3 runs (48 to 54 atoms): 25 to 408 s each on 16 vCPUs (Intel Xeon).", "r²SCAN+rVV10 single point on a slab in our DFT code, with a search for lower electronic states, 2 runs (48 to 54 atoms): 90 to 95 s each on 16 vCPUs (AMD EPYC).", "optB88-vdW single point on a slab in our DFT code, with a search for lower electronic states, 2 runs (48 to 54 atoms): 50 to 60 s each on 16 vCPUs (AMD EPYC, Intel Xeon).", "RPBE single point on a slab in our DFT code, with a search for lower electronic states, 2 runs (48 to 54 atoms): 24 to 61 s each on 16 vCPUs (AMD EPYC, Intel Xeon).", "searches for saddles and their ends with a learned potential, and not DFT (54 atoms): 28 s on one shared H100.", "rev-vdW-DF2 force constants of an adsorbate by finite differences in our DFT code (54 atoms): 493 s on 16 vCPUs (Intel Xeon)."]}